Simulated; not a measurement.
{"formula": "La(SeO4)F", "space_group": "C2/m", "property": "spin–orbit splittings at the band edges", "method": {"name": "r²SCAN with spin–orbit coupling", "program": "dft", "known_error": "In our tests on 11 semiconductors with no atom heavier than tellurium, r²SCAN's split-off energies were typically 5% under the measured ones (in Carrier and Wei, arXiv:cond-mat/0403409), while its gaps are usually too narrow, and its spin splittings have had only one test against measurement (Sakano et al., arXiv:1205.3005)."}, "notes": ["The bands, and so the gap, were made self-consistent with spin–orbit coupling, with no atom moved.", "The crystal has an inversion, which with time reversal keeps every level twofold, so no band's spins are split.", "The remaining notes are on the crystal's structure and ground state.", "The gap in r²SCAN is typically 20 to 30% too narrow, by our tests."], "structure": {"cell": {"a": 9.522, "b": 7.518, "c": 6.933, "beta": 105.54}, "sites": [["La", "4i", 0.2081, 0, 0.1304], ["Se", "4i", 0.3503, 0, 0.726], ["O", "4i", 0.2475, 0, 0.4979], ["O", "4i", 0.4774, 0, 0.2639], ["O", "8j", 0.1898, 0.3291, 0.1462], ["F", "4i", 0.0257, 0, 0.827]], "relaxed_in": "r²SCAN", "starting_structure": "a calculated one from the Alexandria database"}, "values": {"r²SCAN_gap_without_the_coupling_eV": 5.03, "r²SCAN_gap_with_the_coupling_eV": 5.04, "valence_top_at": "Γ", "conduction_bottom_at": "Γ", "valence_spin_splitting_meV": 0, "valence_spin_splitting_coefficient_α_eV_Å": 0, "conduction_spin_splitting_meV": 0, "conduction_spin_splitting_coefficient_α_eV_Å": 0}, "ground_state": {"method": "r²SCAN", "program": "dft", "energy_above_hull_meV_per_atom": 17, "magnetic_order": "none"}, "notes_on_the_results": {"notes": ["Without the coupling, neither edge is a threefold level that lies clear of the other bands, so no split-off energy is given."]}, "run_times": {"this_property": ["r²SCAN+SOC single point with band energies (14 atoms, 45 k-points, with a search for the band edges over many further k-points): 14 s on 16 vCPUs (AMD EPYC)."]}}